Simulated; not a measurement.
{"series": "Core levels after adsorption of N2 on metals with adsorbed O", "what_changes": "the metal, with its usual cover of O", "about": "These values are gathered from the members' own records, and the series may have further members that aren't given here. A pair of members is compared in the methods that have both. The methods disagree on it if two put it in opposite orders, each by more than any stated margin, and it's otherwise too close to tell if one is within that margin. Signs are counted likewise. A percentage is null where the mean size is within the margin. Agreement between methods doesn't show that they're right.", "quantities": [{"quantity": "N 1s binding energy from the Fermi level, in eV", "methods_and_checks": ["Plane-wave PAW DFT in VASP 6.6.1, as the difference of total energies with and without a core hole, corrected on a surface for the hole's periodic images. Each functional takes the same structure, which r²SCAN+rVV10 in our DFT code relaxed, mostly from a learned potential's proposal. Each element's binding energies are tied to one measured line, so the functionals' agreement on their size shows little, and it's their changes between members that test them. The runs have a frozen core, and on our test molecules r²SCAN's 2p shifts of Al, Si, P and S were on average 6 to 7% larger than all-electron PySCF's, by up to 0.6 eV, and some metals' were off by as large a share or more. A small shift whose initial- and final-state parts nearly cancel can be off by a larger one. A member with unlike atoms of an element gives the sort that its note names. Unless the quantity names an element, that atom can be of another element from one member to the next, as the one that binds comes first. Outside metals each face has its own zero, its vacuum level, so a change of binding energy between faces includes that of their potentials, and spectra wouldn't show it as it stands. Members can differ in their site and coverage, and their own records have the known errors."], "members": [{"member": "Ru(0001), with a quarter layer of O in hcp hollows (2×2)", "note": "1s of N in N2, bonded to N, and to Ru of the surface", "r²SCAN": 400.29, "RPBE": 400.08, "PBEsol": 400.26}, {"member": "Ir(111), with a quarter layer of O in fcc hollows (2×2)", "note": "1s of N in N2, bonded to N, and to Ir of the surface", "r²SCAN": 400.61, "RPBE": 400.39, "PBEsol": 400.57}], "agreement": {"margin": 0.1, "all methods": {"on_each_member's_sign": {"agree": 2, "disagree": 0}, "on_each_pair's_order": {"agree": 1, "disagree": 0}}, "RPBE against r²SCAN": {"on_each_member's_sign": {"agree": 2, "disagree": 0}, "on_each_pair's_order": {"agree": 1, "disagree": 0}, "mean_difference": -0.215, "mean_absolute_difference_as_percent_of_the_mean_size": 0.1, "mean_absolute_difference_in_changes_between_members_as_percent_of_their_mean_size": 3.1}, "PBEsol against r²SCAN": {"on_each_member's_sign": {"agree": 2, "disagree": 0}, "on_each_pair's_order": {"agree": 1, "disagree": 0}, "mean_difference": -0.035, "mean_absolute_difference_as_percent_of_the_mean_size": 0.0, "mean_absolute_difference_in_changes_between_members_as_percent_of_their_mean_size": 3.1}}}, {"quantity": "shift from free N2's N bonded to N, in eV", "methods_and_checks": ["Plane-wave PAW DFT in VASP 6.6.1, as the difference of total energies with and without a core hole, corrected on a surface for the hole's periodic images. Each functional takes the same structure, which r²SCAN+rVV10 in our DFT code relaxed, mostly from a learned potential's proposal. Each element's binding energies are tied to one measured line, so the functionals' agreement on their size shows little, and it's their changes between members that test them. The runs have a frozen core, and on our test molecules r²SCAN's 2p shifts of Al, Si, P and S were on average 6 to 7% larger than all-electron PySCF's, by up to 0.6 eV, and some metals' were off by as large a share or more. A small shift whose initial- and final-state parts nearly cancel can be off by a larger one. A member with unlike atoms of an element gives the sort that its note names. Unless the quantity names an element, that atom can be of another element from one member to the next, as the one that binds comes first. Outside metals each face has its own zero, its vacuum level, so a change of binding energy between faces includes that of their potentials, and spectra wouldn't show it as it stands. Members can differ in their site and coverage, and their own records have the known errors."], "members": [{"member": "Ru(0001), with a quarter layer of O in hcp hollows (2×2)", "note": "1s of N in N2, bonded to N, and to Ru of the surface; counted from free N2's N bonded to N", "r²SCAN": -4.38, "RPBE": -4.57, "PBEsol": -4.32}, {"member": "Ir(111), with a quarter layer of O in fcc hollows (2×2)", "note": "1s of N in N2, bonded to N, and to Ir of the surface; counted from free N2's N bonded to N", "r²SCAN": -3.56, "RPBE": -3.81, "PBEsol": -3.58}], "agreement": {"margin": 0.1, "all methods": {"on_each_member's_sign": {"agree": 2, "disagree": 0}, "on_each_pair's_order": {"agree": 1, "disagree": 0}}, "RPBE against r²SCAN": {"on_each_member's_sign": {"agree": 2, "disagree": 0}, "on_each_pair's_order": {"agree": 1, "disagree": 0}, "mean_difference": -0.22, "mean_absolute_difference_as_percent_of_the_mean_size": 5.5, "mean_absolute_difference_in_changes_between_members_as_percent_of_their_mean_size": 7.3}, "PBEsol against r²SCAN": {"on_each_member's_sign": {"agree": 2, "disagree": 0}, "on_each_pair's_order": {"agree": 1, "disagree": 0}, "mean_difference": 0.02, "mean_absolute_difference_as_percent_of_the_mean_size": 1.0, "mean_absolute_difference_in_changes_between_members_as_percent_of_their_mean_size": 9.8}}}, {"quantity": "shift from the substrate's own line, of a surface atom that the species has changed, in eV", "methods_and_checks": ["Plane-wave PAW DFT in VASP 6.6.1, as the difference of total energies with and without a core hole, corrected on a surface for the hole's periodic images. Each functional takes the same structure, which r²SCAN+rVV10 in our DFT code relaxed, mostly from a learned potential's proposal. Each element's binding energies are tied to one measured line, so the functionals' agreement on their size shows little, and it's their changes between members that test them. The runs have a frozen core, and on our test molecules r²SCAN's 2p shifts of Al, Si, P and S were on average 6 to 7% larger than all-electron PySCF's, by up to 0.6 eV, and some metals' were off by as large a share or more. A small shift whose initial- and final-state parts nearly cancel can be off by a larger one. A member with unlike atoms of an element gives the sort that its note names. Unless the quantity names an element, that atom can be of another element from one member to the next, as the one that binds comes first. Outside metals each face has its own zero, its vacuum level, so a change of binding energy between faces includes that of their potentials, and spectra wouldn't show it as it stands. Members can differ in their site and coverage, and their own records have the known errors."], "members": [{"member": "Ru(0001), with a quarter layer of O in hcp hollows (2×2)", "note": "3d5/2 of surface Ru bonded to 9 Ru, and to N of the species", "r²SCAN": -0.24, "RPBE": -0.21, "PBEsol": -0.2}, {"member": "Ir(111), with a quarter layer of O in fcc hollows (2×2)", "note": "4f7/2 of surface Ir bonded to 9 Ir, and to N of the species", "r²SCAN": -0.03, "RPBE": -0.03, "PBEsol": -0.03}], "agreement": {"margin": 0.1, "all methods": {"on_each_member's_sign": {"agree": 1, "disagree": 0, "too_close_to_tell": 1}, "on_each_pair's_order": {"agree": 1, "disagree": 0}}, "RPBE against r²SCAN": {"on_each_member's_sign": {"agree": 1, "disagree": 0, "too_close_to_tell": 1}, "on_each_pair's_order": {"agree": 1, "disagree": 0}, "mean_difference": 0.015, "mean_absolute_difference_as_percent_of_the_mean_size": 11.1, "mean_absolute_difference_in_changes_between_members_as_percent_of_their_mean_size": 14.3}, "PBEsol against r²SCAN": {"on_each_member's_sign": {"agree": 1, "disagree": 0, "too_close_to_tell": 1}, "on_each_pair's_order": {"agree": 1, "disagree": 0}, "mean_difference": 0.02, "mean_absolute_difference_as_percent_of_the_mean_size": 14.8, "mean_absolute_difference_in_changes_between_members_as_percent_of_their_mean_size": 19.0}}}]}